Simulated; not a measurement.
{"formula": "Ca2CuO3", "space_group": "Immm", "property": "relaxed structure and ground state", "method": {"name": "vdW-DF3-opt2", "program": "VASP 6.6.1", "in_general": "The crystal is relaxed with density functional theory in VASP, a plane-wave PAW code, using vdW-DF3-opt2, a nonlocal van der Waals functional, with spin. DFT starts from a learned potential's guess (PET-MAD or PET-OMat) where that lies near the starting structure, and from the starting structure too where the guess goes far. A few collinear magnetic orders are tried wherever a moment survives, and the relaxation keeps the starting symmetry unless such an order lowers it. All this is at 0 K, for perfectly ordered crystals, without zero-point energy, spin–orbit coupling or a Hubbard U. VASP gives the energies, forces and stresses, and our own optimiser moves the atoms and the cell, with the stress corrected for the finite cutoff."}, "values": {"volume_Å3_per_atom": 12.36, "density_g_per_cm3": 4.29, "formation_energy_eV_per_atom": -2.405, "band_gap_eV": 0.19, "least_direct_gap_eV": 0.39, "magnetic_order": "antiferromagnetic", "net_spin_moment_μB_per_formula_unit": 0.0, "largest_atomic_spin_moment_μB": 0.23}, "structure": {"cell": {"a": 3.234, "b": 3.795, "c": 12.089}, "sites": [["Ca", "4i", 0, 0, 0.3508], ["Cu", "2a", 0, 0, 0], ["O", "2d", 0.5, 0, 0.5], ["O", "4i", 0, 0, 0.161]], "relaxed_in": "vdW-DF3-opt2", "starting_structure": "a measured one from the Crystallography Open Database", "before_relaxation": {"space_group": "Immm", "cell": {"a": 3.259, "b": 3.779, "c": 12.239}, "sites": [["Ca", "4i", 0, 0, 0.35], ["Cu", "2a", 0, 0, 0], ["O", "2d", 0.5, 0, 0.5], ["O", "4i", 0, 0, 0.16]]}}, "measured": ["Measured at an unlisted temperature: a = 3.259 Å, b = 3.779 Å and c = 12.239 Å (Teske and Müller-Buschbaum, Zeitschrift für anorganische und allgemeine Chemie, 1971; COD 2002257). The relaxed volume is 1.6% smaller. In the measured cell, the relaxed fractional coordinates put every atom within 0.02 Å of its measured place."], "notes_on_the_results": {"notes": ["Relaxed Ca₂CuO₃: space group Immm, 6 atoms in the primitive cell, 12.36 Å³ per atom, 4.29 g/cm³", "Neighbours: Ca has 7 O (1 at 2.29, 2 at 2.42 and 4 at 2.50 Å). Cu has 4 O (2 at 1.90 and 2 at 1.95 Å) [CuO₄ square]. O1 has 2 Cu at 1.90 Å (180° apart) and 4 Ca at 2.42 Å. O2 has 1 Cu at 1.95 Å and 5 Ca (1 at 2.29 and 4 at 2.50 Å). The shortest Ca–Cu distance is 3.08 Å, Ca–Ca 3.23 Å and Cu–Cu 3.23 Å.", "Formation energy: −2.405 eV per atom, from fcc Ca (space group Fm-3m), fcc Cu (space group Fm-3m) and O₂ molecules.", "Magnetism: antiferromagnetic, with no net moment. Spins are opposed in all of the Cu–Cu pairs at 3.23 Å and in all at 3.80 Å. The spins form alternating (110) layers, 2.5 Å apart. The pairs that O bridges at over 140° are Cu–O–Cu at 3.80 Å (180°), all opposed. The moments within atomic spheres, whose radii are about 0.4 of each atom's shortest bond and so grow with it, are Cu ±0.23, O2 ±0.04 μB.", "This is the lowest state found from six collinear starts. On the structure relaxed from parallel spins, rougher runs with fewer k-points give the states these energies in meV per Cu, by the share of Cu–Cu pairs that are opposed: this order (all at 3.23 Å and all at 3.80 Å), −16.2; none at 3.23 Å and all at 3.80 Å, −8.8; no moments, 0. With the full k-points, and relaxed only where that promised a gain, this state lies 9.3 meV per Cu below the state without moments. Relaxing this order promised next to no gain, so its structure is the one to which the parallel start relaxed.", "Band gap (vdW-DF3-opt2): 0.19 eV, indirect. The least direct gap is 0.39 eV. That is in the zone of the magnetic cell, which is twice as large as the crystal's primitive cell and folds its bands."]}, "run_times": {"this_calculation": ["VASP, vdW-DF3-opt2 single point, 11 runs: from 21 s (6 atoms, 64 k-points, spin-polarised, light settings) to 3.7 min (12 atoms, 288 k-points, spin-polarised) on 16 vCPUs, summing to 13 min.", "The learned potential PET-OMat, finite-difference Hessian to precondition DFT's relaxation (6 atoms): 8 s on 4 vCPUs (AMD EPYC).", "VASP, vdW-DF3-opt2 relaxation (6 atoms, 243 k-points, 3 steps): 67 s on 16 vCPUs (AMD EPYC).", "VASP, vdW-DF3-opt2 single point with band energies (12 atoms, 288 k-points, bands at 350 k-points, spin-polarised): 12 min on 16 vCPUs (AMD EPYC).", "Together these used 7.0 vCPU-hours."]}}